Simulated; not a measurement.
{"formula": "Mg2Pd5Au", "space_group": "I4/mmm", "property": "plasma frequency and Fermi velocity", "method": {"name": "r²SCAN", "program": "The DFT code and BoltzTraP2 26.3.1", "known_error": "In our tests on 28 metals, its plasma frequencies missed the measured ones by 13% in the median and were mostly too high, most of all in the magnets Fe and FeSn, at 1.7 and 2.6 times the measured."}, "notes": ["BoltzTraP2 interpolated the bands from 936 irreducible k-points. The sums over the Fermi surface are at 300 K, without spin–orbit coupling. The plasma frequency is Drude's, unscreened. All electrons are taken to have one mean free path λ, which isn't calculated. Correlations that make electrons heavier are left out."], "values": {"plasma_frequency_eV": 5.17, "rms_fermi_velocity_1e5_m_per_s": 4.3, "resistivity_times_mean_free_path_1e-16_ohm_m2": 9.76, "lowest_plasma_frequency_eV": 5.09, "highest_plasma_frequency_eV": 5.31, "resistivity_times_mean_free_path_along_best_axis_1e-16_ohm_m2": 9.7, "resistivity_times_mean_free_path_along_worst_axis_1e-16_ohm_m2": 9.89}, "structure": {"cell": {"a": 5.638, "c": 7.807}, "sites": [["Mg", "4c", 0, 0.5, 0], ["Pd", "2a", 0, 0, 0], ["Pd", "8f", 0.25, 0.25, 0.25], ["Au", "2b", 0, 0, 0.5]], "relaxed_in": "r²SCAN", "starting_structure": "a calculated one from the Alexandria database"}, "ground_state": {"method": "r²SCAN", "program": "dft", "energy_above_hull_meV_per_atom": 13, "magnetic_order": "none"}, "notes_on_the_results": {"notes": ["The plasma frequency is 5.09 eV in the ab plane and 5.31 along c, with a root mean square of 5.17. On their own k-mesh, these sums have 0.86 states per eV and atom at the Fermi level.", "The resistivity times λ is 9.70 × 10⁻¹⁶ Ω m² in the ab plane and 9.89 along c, with a harmonic mean of 9.76."]}, "run_times": {"this_property": ["r²SCAN single point with band energies, 2 runs (8 atoms, 7×7×7 k-mesh): 15 s (bands at 66 k-points) and 22 s (bands at 163 k-points) on 4 vCPUs (AMD EPYC).", "r²SCAN single point with band energies, 5 runs (8 atoms, 7×7×7 k-mesh): from 6 s (bands at 405 k-points) to 15 s (bands at 936 k-points) on 16 vCPUs (AMD EPYC), summing to 58 s.", "BoltzTraP2, band interpolation and Boltzmann transport, 4 runs (8 atoms, 10 bands): from 16 s (163 irreducible k-points) to 28 s (936 irreducible k-points) on 4 vCPUs (AMD EPYC), summing to 86 s.", "Together these used 24 vCPU-minutes."]}}